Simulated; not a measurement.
{"formula": "CdTe", "space_group": "I4/m", "property": "electric field gradients and quadrupole couplings", "method": {"name": "r²SCAN+rVV10", "program": "dft", "known_error": "In our tests on 74 crystals, 83 quadrupole couplings of various elements lay typically 10% from the measured ones, and within 25% four times in five, though small ones can be far off."}, "notes": ["The gradients are for atoms at rest. Vzz is the tensor's principal value of largest size.", "Spin–orbit coupling is left out, which can move the gradients at and beside Te. In our tests it moved some heavy elements' by next to nothing, and Bi's in Bi₂Se₃ by over half.", "The remaining notes are on the crystal's structure and ground state.", "The gap in r²SCAN+rVV10 is typically 20 to 30% too narrow, by our tests.", "With spin–orbit coupling a gap in r²SCAN+rVV10 is usually too narrow, so it needn't be nearer the real one than the gap without."], "caution": "Some of these results are doubtful; see the notes after them.", "values": {"sites": {"Cd": {"Vzz_1e21_V_per_m2": 10.1, "asymmetry": 0.16, "Vzz_axis": "at right angles to c"}, "Te": {"Vzz_1e21_V_per_m2": -10.7, "asymmetry": 0.81}}}, "structure": {"cell": {"a": 11.966, "c": 4.562}, "sites": [["Cd", "8h", 0.1246, 0.3067, 0], ["Te", "8h", 0.1043, 0.7297, 0]], "relaxed_in": "r²SCAN+rVV10", "starting_structure": "a calculated one from the Alexandria database"}, "ground_state": {"method": "r²SCAN+rVV10", "program": "dft", "energy_above_hull_meV_per_atom": 138, "magnetic_order": "none"}, "notes_on_the_results": {"notes": ["Where the asymmetry is near 1, Vzz's sign and axis say little.", "The remaining notes are on the crystal's structure and ground state.", "The crystal lies 138 meV per atom above another structure of this formula, a measured one (COD 9008840) in space group F-43m."]}, "run_times": {"this_property": ["r²SCAN+rVV10 single point with electric field gradients (8 atoms, 160 k-points): 27 s on 4 vCPUs (Intel Xeon)."]}}